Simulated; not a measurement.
{"formula": "LaFeBC", "space_group": "P4/nmm", "property": "plasma frequency and Fermi velocity", "method": {"name": "r²SCAN", "program": "The DFT code and BoltzTraP2 26.3.1", "known_error": "In our tests on 28 metals, its plasma frequencies missed the measured ones by 13% in the median and were mostly too high, most of all in the magnets Fe and FeSn, at 1.7 and 2.6 times the measured."}, "notes": ["BoltzTraP2 interpolated the bands from 598 irreducible k-points. The sums over the Fermi surface are at 300 K, without spin–orbit coupling. The plasma frequency is Drude's, unscreened. All electrons are taken to have one mean free path λ, which isn't calculated. Correlations that make electrons heavier are left out.", "These are the figures of the magnetic order that is given, and can change much with that order.", "The remaining notes are on the crystal's structure and ground state.", "r²SCAN puts the magnetic metals Cr, Fe and Co too low in energy beside many of their compounds, so one that has been made can seem unstable, most of all where that element is among its competing phases.", "r²SCAN can give a metal moments that are too large, or that the real one lacks, and can choose the wrong order."], "values": {"plasma_frequency_eV": 2.38, "rms_fermi_velocity_1e5_m_per_s": 3.18, "resistivity_times_mean_free_path_1e-16_ohm_m2": 28.2, "lowest_plasma_frequency_eV": 1.34, "highest_plasma_frequency_eV": 2.76, "resistivity_times_mean_free_path_along_best_axis_1e-16_ohm_m2": 21.0, "resistivity_times_mean_free_path_along_worst_axis_1e-16_ohm_m2": 88.6}, "structure": {"origin_choice": 2, "cell": {"a": 3.787, "c": 8.133}, "sites": [["La", "2c", 0.25, 0.25, 0.3317], ["Fe", "2a", 0.75, 0.25, 0], ["B", "2c", 0.25, 0.25, 0.8436], ["C", "2c", 0.25, 0.25, 0.6618]], "relaxed_in": "r²SCAN", "starting_structure": "a guess, made by putting other elements into a known structure and scaling its cell"}, "ground_state": {"method": "r²SCAN", "program": "dft", "energy_above_hull_meV_per_atom": 180, "magnetic_order": "antiferromagnetic"}, "notes_on_the_results": {"notes": ["The plasma frequency is 2.76 eV in the ab plane and 1.34 along c, with a root mean square of 2.38. On their own k-mesh, these sums have 0.31 states per eV and atom at the Fermi level.", "The resistivity times λ is 21.0 × 10⁻¹⁶ Ω m² in the ab plane and 88.6 along c, with a harmonic mean of 28.2."]}, "run_times": {"this_property": ["r²SCAN single point with band energies, 7 runs (16 atoms, 392 k-points, spin-polarised): from 35 s (bands at 44 k-points) to 1.8 min (bands at 320 k-points) on 16 vCPUs (Intel Xeon), summing to 8.1 min.", "BoltzTraP2, band interpolation and Boltzmann transport, 4 runs (16 atoms, 16 bands): from 4 s (44 irreducible k-points) to 7 s (598 irreducible k-points) on 4 vCPUs (AMD EPYC), summing to 21 s.", "Together these used 2.2 vCPU-hours."]}}